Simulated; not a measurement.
{"formula": "CsAuSe3", "space_group": "C2/c", "property": "effective masses", "method": {"name": "r²SCAN+rVV10 without spin–orbit coupling or phonons, as the bare bands' conductivity masses, averaged over each edge's carriers at 300 K", "program": "The DFT code and BoltzTraP2 26.3.1", "known_error": "In our tests against HSE06 with spin–orbit coupling, r²SCAN's mean masses were 8% off for the electrons of 12 semiconductors and 13% off for the holes of nine, which were mostly too light."}, "notes": ["A carrier's mass is the harmonic mean over directions.", "The distance to the next band is the least at one k-point, among the states within 0.1 eV of the edge.", "Spin–orbit coupling on its heavy atoms can change the masses markedly.", "Coordinates of k are in the reciprocal axes of the conventional cell.", "The remaining notes are on the crystal's structure and ground state.", "The gap in r²SCAN+rVV10 is typically 20 to 30% too narrow, by our tests."], "values": {"electron_mass_mₑ": 0.41, "electron_masses_by_direction_mₑ": {"at 6° from the normal to the ab plane": 0.29, "along b": 0.4, "at 6° from a": 0.72}, "electron_density_of_states_mass_mₑ": 0.4, "effective_density_of_conduction_states_at_300_K_per_cm3": 6.3e+18, "conduction_bottom_at": "zone-boundary point k = (0, 1, 0)", "distance_to_the_next_conduction_band_eV": 0.53, "hole_mass_mₑ": 0.75, "hole_masses_by_direction_mₑ": {"at 16° from [101]": 0.53, "along b": 0.83, "at 7° from [10−1]": 1.1}, "hole_density_of_states_mass_mₑ": 1.2, "effective_density_of_valence_states_at_300_K_per_cm3": 3.1e+19, "valence_top_at": "near k = (0.4, 1, −0.37)", "distance_to_the_next_valence_band_eV": 0.1}, "structure": {"cell": {"a": 6.519, "b": 13.524, "c": 7.576, "beta": 111.72}, "sites": [["Cs", "4e", 0, 0.1518, 0.25], ["Au", "4e", 0, 0.4259, 0.25], ["Se", "4e", 0, 0.8035, 0.25], ["Se", "8f", 0.2181, 0.4133, 0.0526]], "relaxed_in": "r²SCAN+rVV10", "starting_structure": "a measured one from the Crystallography Open Database"}, "ground_state": {"method": "r²SCAN+rVV10", "program": "dft", "energy_above_hull_meV_per_atom": 7, "magnetic_order": "none"}, "run_times": {"this_property": ["r²SCAN+rVV10 single point with band energies, 5 runs (10 atoms, 36 k-points): from 9 s (bands at 77 k-points) to 21 s (bands at 261 k-points) on 16 vCPUs (AMD EPYC), summing to 83 s.", "r²SCAN+rVV10 single point with band energies (10 atoms, 36 k-points, bands at 1 k-point): 13 s on 4 vCPUs (AMD EPYC).", "BoltzTraP2, band interpolation and Boltzmann transport (10 atoms, 4 bands, 587 irreducible k-points): 5 s on 4 vCPUs (AMD EPYC).", "Together these used 23 vCPU-minutes."]}}